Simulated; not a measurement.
{"formula": "Ca3Pa2MgP6", "space_group": "C2/m", "property": "electric field gradients and quadrupole couplings", "method": {"name": "r²SCAN", "program": "our DFT code", "known_error": "In our tests on 74 crystals, 83 quadrupole couplings of various elements lay typically 10% from the measured ones, and within 25% four times in five, though small ones can be far off."}, "notes": ["The gradients are for atoms at rest. Vzz is the tensor's principal value of largest size. A coupling is the size of eQVzz/h, for the isotope's tabulated quadrupole moment Q (Stone, IAEA, INDC(NDS)-0833, 2021). A site's number counts its element's sites in the structure's order. The gradients are calculated with harder PAW data than usual, which can change the gradients at elements other than Pa by about a tenth.", "Spin–orbit coupling is left out, which can move the gradients at and beside Pa. In our tests it moved some heavy elements' by next to nothing, and Bi's in Bi₂Se₃ by over half.", "The remaining notes are on the crystal's structure and ground state.", "Few compounds of Pa have been made, so a missing competing phase is likelier than usual.", "The gap in r²SCAN is typically 20 to 30% too narrow, by our tests."], "values": {"sites": {"Ca1": {"Vzz_1e21_V_per_m2": -1.29, "asymmetry": 0.36, "isotope": "43Ca", "quadrupole_coupling_size_MHz": 1.27, "highest_NQR_line_MHz": 0.27}, "Ca2": {"Vzz_1e21_V_per_m2": -0.88, "asymmetry": 0.25, "isotope": "43Ca", "quadrupole_coupling_size_MHz": 0.872, "highest_NQR_line_MHz": 0.186}, "Pa": {"Vzz_1e21_V_per_m2": 6.72, "asymmetry": 0.19, "Vzz_axis": "at 56° to its shortest bond (to P)"}, "Mg": {"Vzz_1e21_V_per_m2": 0.22, "asymmetry": 0.15, "isotope": "25Mg", "quadrupole_coupling_size_MHz": 1.06, "highest_NQR_line_MHz": 0.317}, "P1": {"Vzz_1e21_V_per_m2": 2.25, "asymmetry": 0.69}, "P2": {"Vzz_1e21_V_per_m2": 2.47, "asymmetry": 0.64}}}, "structure": {"cell": {"a": 6.993, "b": 12.102, "c": 7.04, "beta": 109.26}, "sites": [["Ca", "2a", 0, 0, 0], ["Ca", "4g", 0, 0.336, 0], ["Pa", "4h", 0, 0.1672, 0.5], ["Mg", "2d", 0, 0.5, 0.5], ["P", "4i", 0.2349, 0, 0.7295], ["P", "8j", 0.247, 0.3292, 0.728]], "relaxed_in": "r²SCAN", "starting_structure": "a calculated one from the Alexandria database"}, "ground_state": {"method": "r²SCAN", "program": "our DFT code", "energy_above_hull_meV_per_atom": 30, "magnetic_order": "none"}, "repeats": [{"of": "a calculation of field gradients", "report": ["Electric field gradients at Pa, by VASP in r²SCAN, for the crystal at rest. Vzz is the tensor's principal value of largest size, in 10²¹ V/m², and η its asymmetry. Every atom is held where it was in our DFT code's calculation of the field gradients.", "Pa: Vzz = +6.50 at 56° to its shortest bond (to P) and η = 0.16.", "Vzz at other sites: Ca1 −1.27, Ca2 −0.86, Mg +0.24, P1 +2.24, P2 +2.47.", "Spin–orbit coupling is left out, which can move the gradients at and beside Pa.", "In our tests in r²SCAN, gradients of over 10²¹ V/m² differed between the two codes by 2.5% in the median, and by 14% or more at one site in ten. At Pa, our DFT code's come from harder PAW data than its usual ones.", "The number of sites follows from the structure, which the repeat holds, so it isn't checked."]}], "run_times": {"this_property": ["Our DFT code, r²SCAN single point with electric field gradients (12 atoms, 135 k-points, 800 eV cutoff): 2.4 min on 4 vCPUs (Intel Xeon)."]}}